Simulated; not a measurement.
{"formula": "GeO2", "space_group": "I-4m2", "property": "piezoelectric response", "method": {"name": "r²SCAN, from the Berry phases and stresses of strained cells, the Born charges and the vibrations at Γ, at 0 K", "program": "dft", "known_error": "In our tests of r²SCAN on three crystals like wurtzite, d₃₃ was 2 to 20% from the measured one, and a soft crystal's coefficients, or those whose electrons' and atoms' parts largely cancel, can be much further off."}, "notes": ["The coefficients are the independent ones of one domain, in Voigt's notation, with x along a and y in the plane of a and b. e is for a held strain, and d for a free crystal. Both change sign in the inverted crystal.", "The remaining notes are on the crystal's structure and ground state.", "The gap in r²SCAN is typically 20 to 30% too narrow, by our tests."], "caution": "Some of these results are doubtful; see the notes after them.", "structure": {"cell": {"a": 9.017, "c": 5.05}, "sites": [["Ge", "8g", 0.175, 0.175, 0], ["O", "8h", 0.1937, 0.6937, 0.25], ["O", "8i", 0.1967, 0, 0.1439]], "relaxed_in": "r²SCAN", "starting_structure": "a calculated one from the Alexandria database"}, "values": {"largest_longitudinal_e_C_per_m2": 0.2, "largest_longitudinal_d_pC_per_N": 4.7, "largest_shear_d_pC_per_N": 9.7, "size_of_hydrostatic_d_pC_per_N": 0.0, "largest_longitudinal_g_mV_m_per_N": 111, "largest_thickness_coupling_k2_percent": 1.7, "largest_shear_thickness_coupling_k2_percent": 4.9, "largest_clamped_film_e31f_C_per_m2": 0.22, "largest_harvesting_figure_GPa": 1.2, "e_C_per_m2": {"e15": -0.22, "e31": -0.06}, "d_pC_per_N": {"d15": -9.7, "d31": -2.6}, "elastic_constants_GPa": {"C11": 51.7, "C12": 29.2, "C13": 11.8, "C33": 42.8, "C44": 23.1, "C66": 16.7}}, "ground_state": {"method": "r²SCAN", "program": "dft", "energy_above_hull_meV_per_atom": 86, "magnetic_order": "none"}, "notes_on_the_results": {"notes": ["The longitudinal e is largest in size along (x, y, z) = (0.82, 0.00, 0.58), at −0.20 C/m². Of that, +0.30 comes from the electrons with the atoms held, and −0.50 from the atoms' shifts, to which the vibration at 845 cm⁻¹ (89% O and 11% Ge, by kinetic energy) gives −0.38.", "A plate's most nearly longitudinal thickness vibration has a coupling k² of up to 1.7%, with the plate's normal along (x, y, z) = (0.82, 0.00, 0.57). Along it, the static permittivity with the cell held is 4.7, and the stiffness against stretching is 54 GPa. A shear thickness vibration's k² is up to 4.9%, with the normal along a. Its motion is along (x, y, z) = (0.00, 0.00, 1.00), with an e of 0.22 C/m² in size and a stiffness at zero field of 23.1 GPa. The static permittivity along that normal is 4.8.", "In a film that its substrate holds in the plane, the transverse coefficient e₃₁,f, which is the charge on its faces for a stretch in the plane, is up to 0.22 C/m² in size, with the film's normal along the lattice's [110]. With that normal, e₃₁,f is −0.22 C/m² for a stretch along (x, y, z) = (0.50, −0.50, 0.71), against +0.22 for one across that. Of the −0.22, +0.28 comes from the electrons with the atoms held, and −0.50 from the atoms' shifts, to which the vibration at 845 cm⁻¹ (89% O and 11% Ge, by kinetic energy) gives −0.49. The harvesting figure e₃₁,f²/ε is up to 1.2 GPa, with the normal along the lattice's [110], where the film's relative permittivity is 4.8.", "In size, the largest longitudinal d is 4.7 pC/N, along (x, y, z) = (0.82, 0.00, 0.58). The largest voltage coefficient g of a plate with electrodes on its faces, which is d over the free crystal's permittivity, both along its normal, is 111 mV m/N, along (x, y, z) = (0.81, 0.00, 0.59). The largest shear coefficient of any cut is 9.7 pC/N in size, with the field along a, and the shear in a plane that contains the field. The crystal isn't polar, so an equal pressure on all sides gives no polarisation.", "The lowest vibration at Γ, at 17 cm⁻¹, is too near zero to tell whether the crystal would distort.", "The remaining notes are on the crystal's structure and ground state.", "The crystal's relaxation began in space group I-4 with 12 atoms in the primitive cell, and ended within 0.03 Å of the higher symmetry of space group I-4m2.", "The crystal lies 86 meV per atom above another structure of this formula, one from the Materials Project in space group P4_2/mnm."]}, "run_times": {"this_property": ["r²SCAN DFPT Γ-point phonons, permittivity and Born charges with their ground state (12 atoms, 45 k-points, further k-points of its own for the field's response): 14 s on 16 vCPUs (AMD EPYC).", "r²SCAN single point with Berry-phase polarisation, 5 runs (12 atoms, 5×5×5 k-mesh): 8 to 17 s each on 4 vCPUs (AMD EPYC), summing to 64 s.", "Together these used 8.0 vCPU-minutes."]}}